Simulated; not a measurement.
{"formula": "C14H15Cl2N3Zn", "space_group": "P-1", "property": "relaxed structure and formation energy", "method": {"name": "r²SCAN+rVV10", "program": "dft", "known_error": "On molecular and organic crystals with hydrogen in our tests, none with a Hubbard U, it put 14 formation energies 0.1 eV per atom below their measured enthalpies, and made volumes 5% too small, on average. Its competing phases and elements may have used any of our builds. Put on one zero, their energies agreed within 0.13 meV per atom in nine of ten, but about one magnetic run in fifty ended in another state."}, "notes": ["The hull is built from a list of measured and predicted phases of these elements, in the same method. Most of those were relaxed by a learned potential and then loosely by DFT, which in a few left the potential's cell as it was.", "The formation energy leaves out zero-point energy, which matters with so much hydrogen.", "The cohesive energy is relative to free atoms, and not to free molecules.", "An organic compound can lie far above the hull and still keep, since its bonds change only over high barriers.", "The groups are judged by their atoms' distances, and leave out bonds to metals.", "A label such as N1 counts that element's sites, in the structure's order.", "The formation energy is relative to N₂ molecules, H₂ molecules, hcp Zn, graphite and Cl₂ molecules.", "Our list of phases has no other structure of this formula, so none was compared."], "caution": "Some of these results are doubtful; see the notes after them.", "values": {"formation_energy_eV_per_atom": -0.153, "energy_above_hull_meV_per_atom": 188, "cohesive_energy_eV_per_atom": 4.77, "band_gap_eV": 1.43, "gap_is_direct": true, "least_direct_gap_eV": 1.43, "density_g_per_cm3": 1.61, "volume_Å3_per_atom": 10.66, "magnetic_order": "none", "covalent_groups_of_non_metals_per_formula_unit": {"C14H15N3": 1}, "dimensions_of_bonding": 0, "is_polar": false, "nearest_neighbours_Å": {"H–C": 1.08, "N–C": 1.3, "N–Zn": 2.03, "Zn–Cl": 2.19}, "neighbours": {"N1 and N2": "2 C at 1.30 to 1.39 Å (120 to 123° apart) and 1 Zn at 2.03 to 2.05 Å", "N3": "3 C (1 at 1.35 and 2 at 1.45 Å)", "H1, H2, H3, H4, H5, H6, H7, H8, H9, H10, H11, H12, H13, H14 and H15": "1 C at 1.08 to 1.10 Å", "Zn": "2 N at 2.03 and 2.05 Å and 2 Cl at 2.19 and 2.22 Å [ZnN₂Cl₂, with angles of 83 to 121°]", "C1, C3 and C9": "1 N at 1.35 to 1.39 Å and 2 C at 1.39 to 1.45 Å", "C2 and C14": "3 H at 1.09 to 1.10 Å and 1 N at 1.45 Å", "C4, C5, C6, C8, C10, C12 and C13": "1 H at 1.08 to 1.09 Å and 2 C at 1.38 to 1.42 Å (C–C–C 119 to 122°)", "C7 and C11": "1 H at 1.08 to 1.09 Å, 1 N at 1.30 to 1.33 Å and 1 C at 1.39 to 1.45 Å (N–C–C 119 to 122°)", "Cl1 and Cl2": "1 Zn at 2.19 to 2.22 Å"}, "lowest_mixture_of_other_formulas": [{"formula": "C", "share_of_atoms": 0.357}, {"formula": "CH4", "space_group": "I-43m", "share_of_atoms": 0.214, "formation_energy_eV_per_atom": -0.258, "structure_is_from": "the Materials Project"}, {"formula": "Zn(NH3)2Cl2", "space_group": "Ima2", "share_of_atoms": 0.157, "formation_energy_eV_per_atom": -0.771, "structure_is_by_analogy": true}, {"formula": "Zn2(NH3)2(NH2)3Cl", "space_group": "P2_12_12", "share_of_atoms": 0.143, "formation_energy_eV_per_atom": -0.512, "structure_is_from": "OQMD"}, {"formula": "NH4Cl", "space_group": "P-43m", "share_of_atoms": 0.129, "formation_energy_eV_per_atom": -0.706, "structure_is_from": "the Materials Project"}], "energy_above_that_mixture_meV_per_atom": 188}, "structure": {"cell": {"a": 6.877, "b": 7.239, "c": 15.157, "alpha": 93.06, "beta": 95.06, "gamma": 95.75}, "sites": [["N", "2i", 0.0067, 0.2324, 0.284], ["N", "2i", 0.1469, 0.2149, 0.4545], ["N", "2i", 0.1907, 0.7317, 0.0791], ["H", "2i", 0.0399, 0.1487, 0.8648], ["H", "2i", 0.0652, 0.3967, 0.8721], ["H", "2i", 0.1107, 0.7309, 0.2074], ["H", "2i", 0.1689, 0.2441, 0.0011], ["H", "2i", 0.1726, 0.6939, 0.3549], ["H", "2i", 0.1759, 0.2245, 0.6761], ["H", "2i", 0.2474, 0.2282, 0.1609], ["H", "2i", 0.2597, 0.7049, 0.6705], ["H", "2i", 0.3057, 0.6742, 0.5111], ["H", "2i", 0.3628, 0.7705, 0.7984], ["H", "2i", 0.3697, 0.1719, 0.5494], ["H", "2i", 0.3887, 0.6584, 0.1799], ["H", "2i", 0.4438, 0.7564, 0.9563], ["H", "2i", 0.4317, 0.5754, 0.0721], ["H", "2i", 0.495, 0.8141, 0.1076], ["Zn", "2i", 0.2837, 0.2124, 0.3412], ["C", "2i", 0.0404, 0.7451, 0.563], ["C", "2i", 0.0398, 0.7284, 0.1403], ["C", "2i", 0.0497, 0.7654, 0.8063], ["C", "2i", 0.052, 0.2427, 0.0445], ["C", "2i", 0.0816, 0.721, 0.4078], ["C", "2i", 0.0962, 0.2336, 0.1345], ["C", "2i", 0.1105, 0.7385, 0.6554], ["C", "2i", 0.1092, 0.2345, 0.6093], ["C", "2i", 0.1439, 0.7474, 0.9913], ["C", "2i", 0.1581, 0.7107, 0.4951], ["C", "2i", 0.2195, 0.2048, 0.5382], ["C", "2i", 0.2453, 0.7628, 0.8415], ["C", "2i", 0.2913, 0.7547, 0.9313], ["C", "2i", 0.3871, 0.6932, 0.111], ["Cl", "2i", 0.4448, 0.9767, 0.3065], ["Cl", "2i", 0.4591, 0.4853, 0.3327]], "relaxed_in": "r²SCAN+rVV10", "before_relaxation": {"source": "a measured one from the Crystallography Open Database", "space_group": "P-1", "cell": {"a": 7.022, "b": 7.337, "c": 15.339, "alpha": 91.54, "beta": 94.37, "gamma": 94.39}, "sites": [["N", "2i", 0.0099, 0.2428, 0.2868], ["N", "2i", 0.1511, 0.2262, 0.4559], ["N", "2i", 0.1921, 0.7416, 0.0765], ["H", "2i", 0.0315, 0.1532, 0.8727], ["H", "2i", 0.0411, 0.3718, 0.8725], ["H", "2i", 0.1019, 0.7468, 0.1972], ["H", "2i", 0.1485, 0.2433, 0.0092], ["H", "2i", 0.157, 0.7109, 0.3607], ["H", "2i", 0.1663, 0.2268, 0.6679], ["H", "2i", 0.2248, 0.2376, 0.1594], ["H", "2i", 0.2381, 0.7165, 0.6699], ["H", "2i", 0.2852, 0.6944, 0.5071], ["H", "2i", 0.3395, 0.7563, 0.8001], ["H", "2i", 0.3551, 0.1942, 0.5503], ["H", "2i", 0.3936, 0.7037, 0.1734], ["H", "2i", 0.4173, 0.7501, 0.9496], ["H", "2i", 0.4303, 0.6047, 0.0826], ["H", "2i", 0.4733, 0.8215, 0.0958], ["Zn", "2i", 0.2875, 0.2267, 0.3428], ["C", "2i", 0.0368, 0.742, 0.5611], ["C", "2i", 0.0433, 0.7408, 0.137], ["C", "2i", 0.0482, 0.7563, 0.8042], ["C", "2i", 0.0489, 0.2457, 0.0477], ["C", "2i", 0.0786, 0.728, 0.4076], ["C", "2i", 0.0949, 0.2417, 0.1376], ["C", "2i", 0.108, 0.7359, 0.6541], ["C", "2i", 0.1131, 0.2366, 0.6096], ["C", "2i", 0.1435, 0.7469, 0.9879], ["C", "2i", 0.155, 0.7176, 0.4945], ["C", "2i", 0.224, 0.216, 0.5393], ["C", "2i", 0.2402, 0.7546, 0.8388], ["C", "2i", 0.2868, 0.7505, 0.9282], ["C", "2i", 0.3885, 0.7158, 0.1098], ["Cl", "2i", 0.4464, 0.9875, 0.3132], ["Cl", "2i", 0.4579, 0.4909, 0.3319]]}}, "measured": ["Measured at 85 K: a = 7.022 Å, b = 7.337 Å, c = 15.339 Å, α = 91.54°, β = 94.37° and γ = 94.39° (Inorganic Chemistry, 2011; COD 4326613). The relaxed volume is 5.0% smaller. In the measured cell, the relaxed fractional coordinates put every atom but H within 0.17 Å of its measured place, and every H within 0.35 Å. A measured place of H is often rough, above all where it was found with X-rays, which hardly see H and put it too near the atom that it is bonded to."], "notes_on_the_results": {"notes": ["DFT reaches this structure both by itself and after a learned potential has taken the relaxation's first steps. No distortion of lower symmetry was looked for, except any that an order of spins or orbitals brings, so the crystal may be unstable against one.", "The strongest bonds, judged by their lengths, form separate ZnC₁₄N₃H₁₅Cl₂ groups, and the shortest contact between those is H–H at 2.27 Å. Between atoms other than H it is C–Cl at 3.39 Å.", "No moments survive from a start with parallel spins.", "The band gap is direct, at the zone-boundary point k = (0.5, 0, −0.5). Here k is in the reciprocal axes of the conventional cell.", "In our tests on crystals of molecules, so narrow a gap in r²SCAN+rVV10 was typically 25 to 40% narrower than HSE06's, which may itself be too narrow."]}, "run_times": {"relaxation_and_ground_state": ["The learned potential PET-MAD, first guess at the structure, which DFT may not use (70 atoms): 45 s on 4 vCPUs (AMD EPYC).", "r²SCAN+rVV10 single point, 2 runs (70 atoms, 18 k-points, spin-polarised): 28 to 49 s each on 16 vCPUs (Intel Xeon).", "r²SCAN+rVV10 relaxation, 5 runs (70 atoms): from 29 s (16 k-points, 2 steps) to 93 s (18 k-points, 16 steps) on 16 vCPUs (Intel Xeon), summing to 5.3 min.", "r²SCAN+rVV10 single point with band energies, 2 runs (70 atoms, 16 k-points): 20 s (bands at 7 k-points) and 40 s (bands at 60 k-points) on 16 vCPUs (Intel Xeon).", "Together these used 2.1 vCPU-hours."]}}